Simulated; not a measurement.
{"formula": "YPd12In3", "space_group": "P4/mmm", "property": "relaxed structure and formation energy", "method": {"name": "r²SCAN", "program": "dft", "known_error": "On alloys and other crystals with few anions or none in our tests, it missed measured formation enthalpies by 0.05 eV per atom and volumes by 1.5% on average. Its competing phases and elements may have used any of our builds. Put on one zero, their energies agreed within 0.13 meV per atom in nine of ten, but about one magnetic run in fifty ended in another state."}, "notes": ["A learned potential took the relaxation's first steps, and DFT finished it. No distortion of lower symmetry was looked for, except any that an order of spins or orbitals brings, so the crystal may be unstable against one.", "The hull is built from a list of measured and predicted phases of these elements, in the same method. Most of those were relaxed by a learned potential and then loosely by DFT, which in a few left the potential's cell as it was.", "In our tests the cohesive energies of 22 transition metals missed by 0.4 eV per atom on average, and a compound carries its elements' errors in proportion.", "The states at the Fermi level are averaged over about 0.1 eV.", "A label such as Pd1 counts that element's sites, in the structure's order.", "The formation energy is relative to hcp Y (ferromagnetic in r²SCAN, unlike the real metal; the moments lower that metal by about 40 meV per Y atom), fcc Pd (ferromagnetic in r²SCAN, unlike the real metal; the moments lower that metal by about 10 meV per Pd atom) and tetragonal In.", "Our list of phases has no other structure of this formula, so none was compared."], "structure": {"cell": {"a": 4.035, "c": 16.011}, "sites": [["Y", "1a", 0, 0, 0], ["Pd", "1c", 0.5, 0.5, 0], ["Pd", "1d", 0.5, 0.5, 0.5], ["Pd", "2h", 0.5, 0.5, 0.2525], ["Pd", "4i", 0, 0.5, 0.1306], ["Pd", "4i", 0, 0.5, 0.3769], ["In", "1b", 0, 0, 0.5], ["In", "2g", 0, 0, 0.2549]], "relaxed_in": "r²SCAN", "before_relaxation": {"source": "a calculated one from the Alexandria database", "space_group": "P4/mmm", "cell": {"a": 4.071, "c": 16.265}, "sites": [["Y", "1a", 0, 0, 0], ["Pd", "1c", 0.5, 0.5, 0], ["Pd", "1d", 0.5, 0.5, 0.5], ["Pd", "2h", 0.5, 0.5, 0.2523], ["Pd", "4i", 0, 0.5, 0.1301], ["Pd", "4i", 0, 0.5, 0.3768], ["In", "1b", 0, 0, 0.5], ["In", "2g", 0, 0, 0.2548]]}}, "values": {"formation_energy_eV_per_atom": -0.574, "energy_above_hull_meV_per_atom": 23, "cohesive_energy_eV_per_atom": 4.36, "band_gap_eV": 0.0, "states_at_fermi_level_per_eV_per_atom": 0.66, "unenhanced_sommerfeld_coefficient_mJ_per_K2_per_mol_of_atoms": 1.55, "density_g_per_cm3": 10.89, "volume_Å3_per_atom": 16.29, "magnetic_order": "none", "dimensions_of_bonding": 3, "is_polar": false, "nearest_neighbours_Å": {"Pd–In": 2.81, "Pd–Pd": 2.81, "Y–Pd": 2.85}, "neighbours": {"Y": "12 Pd (4 at 2.85 and 8 at 2.91 Å) [cuboctahedron]", "Pd1": "4 Y at 2.85 Å and 8 Pd at 2.91 Å [cuboctahedron]", "Pd2 and Pd3": "8 Pd at 2.81 to 2.84 Å and 4 In at 2.85 Å [cuboctahedron]", "Pd4": "8 Pd (2 at 2.81, 4 at 2.85 and 2 at 2.91 Å), 2 In at 2.83 Å and 2 Y at 2.91 Å [cuboctahedron]", "Pd5": "4 In (2 at 2.81 and 2 at 2.82 Å) and 8 Pd (2 at 2.82, 2 at 2.84 and 4 at 2.85 Å) [cuboctahedron]", "In1 and In2": "12 Pd at 2.81 to 2.85 Å [cuboctahedron]"}, "shortest_distances_of_other_pairs_Å": {"In–In": 3.92}, "lowest_mixture_of_other_formulas": [{"formula": "Pd3In", "space_group": "I4/mmm", "share_of_atoms": 0.75, "formation_energy_eV_per_atom": -0.503, "structure_is_from": "the Materials Project"}, {"formula": "YPd3", "space_group": "Pm-3m", "share_of_atoms": 0.25, "formation_energy_eV_per_atom": -0.883, "structure_is_from": "the Materials Project"}], "energy_above_that_mixture_meV_per_atom": 23}, "notes_on_the_results": {"notes": ["The relaxed crystal is itself among the listed phases, one from Alexandria.", "No lower state came from starting with parallel spins."]}, "run_times": {"relaxation_and_ground_state": ["The learned potential PET-MAD, first guess at the structure, which DFT may not use (16 atoms): 15 s on 4 vCPUs (AMD EPYC).", "r²SCAN single point, 4 runs (16 atoms): from 16 s (144 k-points, light settings) to 35 s (144 k-points, spin-polarised, light settings) on 4 vCPUs (Intel Xeon), summing to 1.7 min.", "r²SCAN single point (16 atoms, 864 k-points): 18 s on 16 vCPUs (AMD EPYC).", "r²SCAN relaxation (16 atoms, 243 k-points, 4 steps): 22 s on 16 vCPUs (Intel Xeon).", "r²SCAN single point with band energies (16 atoms, 196 k-points, bands at 103 k-points): 44 s on 16 vCPUs (Intel Xeon).", "Together these used 30 vCPU-minutes."]}}